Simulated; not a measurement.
{"formula": "ThGeN", "space_group": "P2_1/m", "property": "optical response and colour of a metal", "method": {"name": "r²SCAN", "program": "dft", "known_error": "In our tests on 21 metals, its reflectance near 633 nm missed the measured one by 4 percentage points in the median, but by 19 to 28 in copper, TiN and AuAl₂, and in an earlier test by 38 in VN."}, "notes": ["The spectrum is that of independent particles, without local fields or spin–orbit coupling. The free electrons' damping isn't calculated, but taken as 0.1 eV. The transitions between bands are smeared by 0.1 eV, and their lifetimes, which would smooth peaks and dips, are left out.", "A reflectance is a flat surface's at normal incidence, and the colour is that of its mirror reflection in daylight. They and ε are means over polarisations. The film is free-standing and has that mean ε, and the sunlight is AM1.5G. The sphere is far smaller than the wavelength, and a value for a range is a mean over photon energy.", "The lowest plasmon is taken as the first energy at which ε₁ rises through zero with an ε₂ under 2, or under 5 if that zero is sharp. The strongest peak of energy loss can lie far higher."], "structure": {"cell": {"a": 4.163, "b": 4.07, "c": 7.51, "beta": 105.42}, "sites": [["Th", "2e", 0.1742, 0.25, 0.3433], ["Ge", "2e", 0.4259, 0.25, 0.9085], ["N", "2e", 0.747, 0.25, 0.4966]], "relaxed_in": "r²SCAN", "starting_structure": "a calculated one from the Alexandria database"}, "values": {"unscreened_plasma_energy_of_free_electrons_eV": 3.52, "least_unscreened_plasma_energy_over_polarisations_eV": 1.89, "polarisation_of_plasmon_and_onset": "in the direction in which the crystal conducts best", "lowest_plasmon_eV": 1.27, "interband_onset_eV": 0.44, "width_of_clear_window_above_plasmon_eV": 0.08, "reflectance_percent": {"450 nm": 39, "550 nm": 38, "633 nm": 32, "650 nm": 32}, "permittivity_at_633_nm": {"ε1": 12, "ε2": 4.1}, "interband_ε2": {"0.5 eV": 1.1, "0.75 eV": 2.1, "1 eV": 1.9, "1.25 eV": 1.4, "1.5 eV": 1.8, "2 eV": 4.1, "3 eV": 11, "5 eV": 11}, "colour_CIELAB": {"L*": 67, "a*": -5, "b*": -3, "C*": 6}, "sunlight_absorbed_by_an_opaque_piece_percent": 64, "daylight_through_a_10_nm_film_percent": 42, "width_of_hyperbolic_range_eV": 0.6, "absorption_of_a_small_sphere_in_water_um2_per_um3": {"400 to 700 nm": 7.2, "700 to 1350 nm": 6.6}, "mean_interband_ε2_from_800_to_2500_nm": 1.7}, "ground_state": {"method": "r²SCAN", "program": "dft", "energy_above_hull_meV_per_atom": 0, "magnetic_order": "none"}, "notes_on_the_results": {"notes": ["The free electrons' plasma energy is 3.52 eV (4.9 along b, 3.2 at 5° from a and 1.9 nearly perpendicular to the ab plane). The plasmon is given for light polarised in the direction in which the crystal conducts best. With the transitions between bands, the lowest plasmon lies at 1.27 eV, where that polarisation's ε₁ rises through zero and ε₂, with the free electrons' part, is 2.1. With such a loss a zero counts only if its width is under a fifth of its energy, and this one's width is 0.14 eV, which depends on the assumed damping.", "Up to 8 eV, the mean ε₂ of the transitions between bands has local peaks of 2.3 at 0.8 eV and 14 at 4.3 eV. For light polarised in the direction in which the crystal conducts best, the ε₂ of the transitions between bands first reaches 1 at 0.44 eV. It stays under 1 from the plasmon up to 1.36 eV, which is a clear window of 0.08 eV, less than the transitions are smeared by.", "At 633 nm, depending on the polarisation, the reflectance runs from 29 to 35%, a contrast of 6 points.", "Between 0.5 and 5 eV, a small sphere of it in water absorbs with its most prominent peak at 1.17 eV, where its cross-section for each volume is 19 μm² per μm³ and ε is −3.3 + 2.5i for the polarisation that absorbs most. By 5 eV that cross-section has risen further, to 45. The sphere's plasmon needs ε₁ near −3.5 and a small ε₂.", "From 0.59 eV to 1.19 eV the crystal is hyperbolic: ε₁ is negative for one polarisation and positive for another, and in both larger in size than ε₂. The loss matters least at 0.79 eV, where ε is −24 + 6.8i along b and 7.4 + 2.1i perpendicular to the ab plane. Its lower end is set by the positive ε₁, and just beyond it ε is 2.6 + 3.0i perpendicular to the ab plane. Its upper end is set by the negative ε₁, and just beyond it ε is −2.3 + 2.3i along b."]}, "run_times": {"this_property": ["r²SCAN single point with independent-particle optics (6 atoms, 528 k-points, 264-point k-mesh for the optics, 92 bands, k·p interpolation between the k-points): 39 s on 4 vCPUs (AMD EPYC)."]}}